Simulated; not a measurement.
{"formula": "Ga5O7(OH)", "space_group": "P6_3mc", "property": "lattice thermal conductivity", "of": {"temperature_K": 600}, "method": {"name": "the phonons' Boltzmann equation with three-phonon, four-phonon and isotope scattering, and wave-like tunnelling between branches, on forces from r²SCAN", "program": "The DFT code, phono3py 4.13 and FourPhonon 1.3, with our own scripts for the force constants", "known_error": "In our tests near 300 K, some in PBEsol, crystals that were too anharmonic for this method or had imaginary modes came out at 0.3 to 4 times the measured value."}, "notes": ["The crystal is taken as perfectly ordered, and any mixing of its elements on one kind of site, as in a solid solution, would usually lower the conductivity, and greatly if their masses differ widely.", "An element's sites are numbered in the order in which the structure lists them.", "Wavevectors q are in the reciprocal axes of the conventional cell.", "The remaining notes are on the crystal's structure and ground state.", "The gap in r²SCAN is typically 20 to 30% too narrow, by our tests."], "caution": "Some of these results are doubtful; see the notes after them.", "values": {"conductivity_W_per_m_K": null}, "structure": {"cell": {"a": 5.824, "c": 9.063}, "sites": [["Ga", "2b", "1/3", "2/3", 0], ["Ga", "2b", "1/3", "2/3", 0.3829], ["Ga", "6c", 0.1661, 0.8339, 0.6795], ["O", "2a", 0, 0, 0.0579], ["O", "2b", "1/3", "2/3", 0.7912], ["O", "6c", 0.165, 0.835, 0.2826], ["O", "6c", 0.4849, 0.5151, 0.5433], ["H", "2a", 0, 0, 0.4502]], "relaxed_in": "r²SCAN", "starting_structure": "a calculated one from the Materials Cloud three-dimensional crystals database, as copied in the data set Massive Atomic Diversity"}, "ground_state": {"method": "r²SCAN", "program": "dft", "energy_above_hull_meV_per_atom": 10, "magnetic_order": "none"}, "notes_on_the_results": {"notes": ["The conductivity isn't settled, since the calculation gives its phonons a mean width of 9.0% of their frequencies, which is too wide for the method, whose limit is 8%. That width may be the method's error, since the crystal has stiff bonds, with phonons up to 3558 cm⁻¹, and where such bonds swing, as in a molecular ion, this method can overstate four-phonon scattering. Without four-phonon scattering, whose calculated rates are unsure once they are so high, the mean width would be 4.4%. The fitted force constants give no imaginary phonon.", "The solution itself came to 3.15 W/(m K), as a mean over directions. That and the figures below may be far off, and count as no values. In our tests, crystals that were too anharmonic mostly came out at 0.4 to 0.9 times their measured conductivities, but CuI at 4 times. The force constants were fitted to the forces in 50 randomly displaced supercells, with Born charges found by perturbation theory with r²SCAN.", "By direction, the solution came to 3.24 W/(m K) in the plane of a and b, and 2.99 along c.", "The heat capacity is 3.88 MJ/(m³ K). In displacements as large as classical thermal motion's, the cubic forces are 21% of the harmonic ones. The strongest bonds set that figure, which says little of a loosely held atom. Over all the modes, most of which carry little heat, the phonons' widths are on average 9.0% of their frequencies, and would be 4.4% without four-phonon scattering. Four-phonon collisions make 23% of the scattering of those that carry the heat.", "Half of the heat is carried by phonons below 72 cm⁻¹, and nine tenths below 203, in a spectrum that reaches 3558 and whose widest gap runs from 804 to 3539. Half is carried by free paths of over 17 nm, in modes that hold 0.40% of the heat capacity. Half is carried by phonons that are faster than 3.9 km/s, and half by those that live longer than 2.9 ps. These medians follow whichever modes still carry the heat, so more scattering can raise them.", "By frequency, in steps of 50 cm⁻¹ from zero, the shares of the heat are 24, 45, 15, 6, 3, 2 and 2%, with 3% above 350. By branch, counted from the lowest at each wavevector, the first 6 carry 15, 33, 24, 5, 5 and 1%, and the other 78 together 18%.", "These are the 8 modes with the largest shares of the heat on this mesh of 245 wavevectors, each with its number of equivalent wavevectors, its frequency, speed and lifetime, and their joint share: branch 2 at q = (1/7, 0, 1/5), ×12, 49 cm⁻¹, 4.2 km/s, 9.6 ps, 8.9%; branch 3 at q = (0, 0, 1/5), ×2, 52 cm⁻¹, 6.9 km/s, 20 ps, 8.6%; branch 2 at q = (1/7, 0, 0), ×6, 38 cm⁻¹, 4.0 km/s, 14 ps, 7.5%; branch 3 at q = (1/7, 0, 1/5), ×12, 82 cm⁻¹, 6.7 km/s, 2.9 ps, 7.0%; branch 3 at q = (1/7, 0, 0), ×6, 73 cm⁻¹, 7.5 km/s, 3.2 ps, 6.0%; branch 2 at q = (1/7, 0, 2/5), ×12, 71 cm⁻¹, 4.1 km/s, 5.9 ps, 4.2%; branch 1 at q = (1/7, 0, 1/5), ×12, 44 cm⁻¹, 3.7 km/s, 5.5 ps, 4.2%; branch 2 at q = (1/7, 1/7, 1/5), ×12, 71 cm⁻¹, 3.9 km/s, 3.8 ps, 2.5%. The modes nearest Γ also stand for the longer waves that the mesh misses, so their shares, and those of the lowest frequencies, depend on the mesh. The four-phonon rates are sampled at random, so the lifetime and share of a mode that is scattered mostly that way can be far off.", "It would be 29% higher without four-phonon scattering, the same with one isotope of each element, and the same by relaxation times, which treat every collision as resisting the flow. Tunnelling between modes gives 30% of it, or 0.94 W/(m K), which is left out of the shares of the heat above. Our own correction for the longest sound waves, which phono3py's mesh samples poorly, gives 12% of the conductivity. In grains of 100 nm, whose walls scatter every phonon, it is 2.71 W/(m K), or 86% as much. That includes 0.94 W/(m K) of tunnelling, which was calculated again with the walls' scattering added to the modes' widths. Of the heat in those grains, tunnelling aside, half is carried below 81 cm⁻¹ and nine tenths below 229, and the lowest three branches carry 66%. With tunnelling, the conductivity within such a grain is 2.89 W/(m K) along a, 2.89 along b and 2.34 along c. Tunnelling isn't calculated again for the mean values without four-phonon scattering and with one isotope of each element, but is held at 0.94 W/(m K).", "By the fitted force constants, the lowest optical mode at Γ is 87 cm⁻¹, moving the atoms mostly perpendicular to c, with 76% of its kinetic energy on Ga (58% on Ga3 and 14% on Ga2) and 24% on O (14% on O3); and the lowest mode of the waves that double the cell, at A, is 54 cm⁻¹, moving the atoms mostly perpendicular to c, with 74% of its kinetic energy on Ga (47% on Ga3 and 16% on Ga2) and 25% on O (12% on O3). A mode can be low because its atoms are heavy, so these shares needn't show which atom is held most loosely.", "At 600 K its phonons are strongly damped. Heat then also shifts their frequencies, which is left out, and can change the value by a third or more. The widths and the four-phonon share may be too high, and the conductivity too low, since the crystal has stiff bonds, with phonons up to 3558 cm⁻¹, and where such bonds swing, as in a molecular ion, this method can overstate four-phonon scattering. Hydrogen's zero-point motion is large, and its effect on the force constants is left out. In our test, r²SCAN gave LiH 1.5 times its measured conductivity, and NaH 3 times a pressed pellet's.", "A separate calculation of its harmonic spectrum, by frozen waves, found no imaginary mode at its own wavevectors."]}, "run_times": {"this_property": ["Drawing of randomly displaced supercells: 2 s on 4 vCPUs (AMD EPYC).", "r²SCAN single point, 54 runs: from 9 s (84 atoms, 6 k-points) to 32 s (140 atoms, 6 k-points) on 16 vCPUs, summing to 17 min.", "r²SCAN DFPT permittivity and Born charges with their ground state (28 atoms, 48 k-points, further k-points of its own for the field's response): 23 s on 16 vCPUs (AMD EPYC).", "phono3py and FourPhonon, phonon Boltzmann transport with three-phonon scattering and randomly sampled four-phonon processes, after a fit of force constants to given forces (28 atoms, 245 three-phonon q-points): 3.2 min on 16 vCPUs (AMD EPYC).", "Together these used 5.4 vCPU-hours."]}}